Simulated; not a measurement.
{"formula": "Cs2SrZnCl6", "space_group": "Fm-3m", "property": "refractive index and optical absorption", "method": {"name": "r²SCAN+rVV10 by independent particles, moved to HSE06's gap, without excitons, local fields, phonons or spin–orbit coupling", "program": "dft", "known_error": "In our tests on 54 crystals with direct gaps over 1.2 eV, it missed the refractive index measured below the gap by 3% on average, while Abbe numbers were about a quarter too high, and absorption near the edge was often only half the measured."}, "notes": ["The onsets rest on HSE06's gap, which is too narrow in such halides, and leave out excitons, which lower a real edge and so take back part of that error. In our tests on five, that gap lay from 1.5 eV under the measured edge of absorption to 0.3 above it.", "The remaining notes are on the crystal's structure and ground state.", "The gap of a halide in r²SCAN+rVV10 is typically 25 to 35% too narrow, by our tests."], "structure": {"cell": {"a": 10.545}, "sites": [["Cs", "8c", 0.25, 0.25, 0.25], ["Sr", "4a", 0, 0, 0], ["Zn", "4b", 0.5, 0.5, 0.5], ["Cl", "24e", 0.2673, 0, 0]], "relaxed_in": "r²SCAN+rVV10", "starting_structure": "a calculated one from the Alexandria database"}, "values": {"refractive_index_at_long_wavelengths": 1.71, "electronic_permittivity": 2.94, "refractive_index_at_589_nm": 1.74, "abbe_number": 46, "onset_of_direct_absorption_at_1_per_μm_eV": 6.17, "onset_above_band_gap_eV": 0.31, "onset_of_direct_absorption_at_10_per_μm_eV": 6.68, "direct_absorption_at_589_nm_per_μm": 0, "efficiency_of_an_ideal_solar_cell_0.5_μm_thick_by_direct_absorption_percent": 0.0}, "ground_state": {"method": "r²SCAN+rVV10", "program": "dft", "energy_above_hull_meV_per_atom": 44, "magnetic_order": "none"}, "notes_on_the_results": {"notes": ["Every transition is moved up by 0.82 eV, which makes the least direct gap 5.86 eV, as in HSE06. That is also its band gap.", "The transition across r²SCAN+rVV10's least direct gap, at Γ, is forbidden or nearly so: its Kane energy 2|p|²/m is under 0.01 eV. The first transition at that point whose mean Kane energy is 1 eV or more lies 0.30 eV higher.", "Direct absorption that is under 1 per μm, but can still matter in a thick piece, begins at the least direct gap of 5.86 eV.", "Up to 13 eV, the mean ε₂, smoothed by 0.1 eV, has peaks of 1.2 at 6.8 eV, 5.6 at 8.6 eV and 3.8 at 10.1 eV."]}, "run_times": {"this_property": ["HSE06 single point with band energies (10 atoms, 16 k-points, bands at 2 k-points): 12 s on 16 vCPUs (Intel Xeon).", "r²SCAN+rVV10 single point with independent-particle optics (10 atoms, 4×4×4 k-mesh, 98 bands, k·p interpolation between the k-points): 27 s on 4 vCPUs (Intel Xeon).", "r²SCAN+rVV10 single point with independent-particle optics (10 atoms, 4×4×4 k-mesh, 1 k-point for the optics, 34 empty bands): 25 s on 4 vCPUs (Intel Xeon).", "Together these used 6.7 vCPU-minutes."]}}